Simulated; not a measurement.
{"formula": "Cu2CdGeTe2S2", "space_group": "Fmm2", "property": "Raman spectrum", "method": {"name": "harmonic modes at Γ, from force constants, Born charges and Raman tensors by perturbation theory in r²SCAN, with Placzek's formula for a powder's areas at 532 nm and 300 K, off resonance", "program": "The DFT code, with our own scripts for the modes, their symmetries and their areas", "known_error": "In our tests on 40 insulators, half of 110 measured Raman lines were met within 1.4%, and nine in ten within 7%."}, "notes": ["Strongest means of largest area. Widths aren't calculated, and a narrow line may stand taller.", "Only a few kinds of bond are examined in naming a mode's motion, so it may also stretch others.", "Copper's filled 3d levels lie too high in r²SCAN, which often makes the gap far too narrow, so the electrons' response may be several times too large.", "Stability away from Γ wasn't calculated.", "The values leave out spin–orbit coupling.", "The remaining notes are on the crystal's structure and ground state.", "r²SCAN puts Cu's and Ag's filled d levels too high, so such a compound's gap is typically 0.6 to 1.1 eV too narrow, and can close."], "caution": "Some of these results are doubtful; see the notes after them.", "structure": {"cell": {"a": 8.24, "b": 8.286, "c": 11.227}, "sites": [["Cu", "8b", 0.25, 0.25, 0], ["Cd", "4a", 0, 0, 0.2054], ["Ge", "4a", 0, 0, 0.716], ["Te", "8c", 0, 0.2394, 0.8628], ["S", "8d", 0.2224, 0, 0.5915]], "relaxed_in": "r²SCAN", "starting_structure": "a calculated one from the Open Quantum Materials Database"}, "values": {"lines_allowed_by_symmetry": 21, "strongest_line_cm-1": null, "strongest_line_percent_of_area": null, "strongest_line_efficiency_1e-9_per_cm_per_sr": null, "total_efficiency_1e-9_per_cm_per_sr": null, "lines": [{"frequency_cm-1": 46, "symmetry": "B2", "area_percent_of_strongest": null, "kinetic_energy_and_motion": "Cu 41%, Cd 26%, Te 23%"}, {"frequency_cm-1": 46, "symmetry": "B1", "area_percent_of_strongest": null, "kinetic_energy_and_motion": "Cd 51%, Te 20%, Cu 16%"}, {"frequency_cm-1": 66, "symmetry": "A2", "area_percent_of_strongest": null, "kinetic_energy_and_motion": "Cu 70%, Te 28%"}, {"frequency_cm-1": 68, "symmetry": "A1", "area_percent_of_strongest": null, "kinetic_energy_and_motion": "Cd 51%, Te 28%, Ge 16%"}, {"frequency_cm-1": 86, "symmetry": "B2", "area_percent_of_strongest": null, "kinetic_energy_and_motion": "Te 44%, Cu 38%"}, {"frequency_cm-1": 93, "symmetry": "B1", "area_percent_of_strongest": null, "kinetic_energy_and_motion": "Cu 56%, Ge 25%"}, {"frequency_cm-1": 134, "symmetry": "A1", "area_percent_of_strongest": null, "kinetic_energy_and_motion": "Cu 74%, Te 20%"}, {"frequency_cm-1": 136, "symmetry": "B2", "area_percent_of_strongest": null, "kinetic_energy_and_motion": "Cu 46%, Cd 38%"}, {"frequency_cm-1": 145, "symmetry": "B1", "area_percent_of_strongest": null, "kinetic_energy_and_motion": "Cu 46%, Ge 26%, Cd 18%"}, {"frequency_cm-1": 156, "symmetry": "A2", "area_percent_of_strongest": null, "kinetic_energy_and_motion": "Te 72%, Cu 27%"}, {"frequency_cm-1": 158, "symmetry": "A1", "area_percent_of_strongest": null, "kinetic_energy_and_motion": "Te 73%, Cd 24%"}, {"frequency_cm-1": 159, "symmetry": "B2", "area_percent_of_strongest": null, "kinetic_energy_and_motion": "Te 49%, Cu 34%, Cd 16%"}, {"frequency_cm-1": 163, "symmetry": "B1", "area_percent_of_strongest": null, "kinetic_energy_and_motion": "Cu 56%, Te 39%"}, {"frequency_cm-1": 205, "symmetry": "A1", "area_percent_of_strongest": null, "kinetic_energy_and_motion": "Te 38%, Ge 37%, S 23%"}, {"frequency_cm-1": 229, "symmetry": "B1", "area_percent_of_strongest": null, "kinetic_energy_and_motion": "S 85%"}, {"frequency_cm-1": 233, "symmetry": "B2", "area_percent_of_strongest": null, "kinetic_energy_and_motion": "Ge 67%, Te 29%"}, {"frequency_cm-1": 238, "symmetry": "B2", "area_percent_of_strongest": null, "kinetic_energy_and_motion": "S 74%, Cu 20%; stretches Cu–S"}, {"frequency_cm-1": 253, "symmetry": "A1", "area_percent_of_strongest": null, "kinetic_energy_and_motion": "S 87%"}, {"frequency_cm-1": 266, "symmetry": "A2", "area_percent_of_strongest": null, "kinetic_energy_and_motion": "S 97%; stretches Cu–S"}, {"frequency_cm-1": 307, "symmetry": "B1", "area_percent_of_strongest": null, "kinetic_energy_and_motion": "S 74%, Ge 26%; stretches Ge–S"}, {"frequency_cm-1": 312, "symmetry": "A1", "area_percent_of_strongest": null, "kinetic_energy_and_motion": "S 75%, Ge 24%; stretches Ge–S"}], "optical_modes_by_where_symmetry_allows_them": {"Raman": "3A2", "Raman and infrared": "6A1 + 6B1 + 6B2"}, "mean_electronic_permittivity": null}, "ground_state": {"method": "r²SCAN", "program": "dft", "energy_above_hull_meV_per_atom": 64, "magnetic_order": "none"}, "notes_on_the_results": {"notes": ["In r²SCAN the crystal has almost no gap, so any laser would be in resonance.", "In r²SCAN the least direct gap is only 0.23 eV, under our limit of 0.3 eV, below which the response to a field may not be converged.", "In r²SCAN the least direct gap is only 0.23 eV, under our limit of 0.7 eV, below which a response of third order depends strongly on the gap, and may not be converged. So the lines' areas, the permittivity and any longitudinal frequency are unsettled, and nothing that rests on them counts as a value.", "Its lines under 50 cm⁻¹ aren't counted among the strongest, in the shares or in the efficiencies. They lie close to the laser's own line, and their areas go nearly as the inverse square of an unsure frequency. As calculated, and in percent of the strongest line above 50 cm⁻¹, those areas are 3 at 46 and 12 at 46 cm⁻¹.", "By the unsettled areas, the line of largest area above 50 cm⁻¹, at 205 cm⁻¹ and of symmetry A1, has an efficiency of 96898 × 10⁻⁹ per cm and steradian, and 42% of the area of all the transverse lines above 50 cm⁻¹. Together, they have 228675 × 10⁻⁹ per cm and steradian.", "In the vibration at 205 cm⁻¹, with the largest move of an atom taken as 0.1 Å, the first-order changes of length include +0.05 Å for Cu–S (2.32 Å long), +0.02 Å for Cu–Te (2.57 Å long) and −0.12 Å for Ge–Te (2.58 Å long).", "With a least direct gap of only 0.23 eV in r²SCAN, the Raman strengths are rough, and in our test a gap of 1.2 eV gave ZnO the wrong strongest line. They grow fast as a gap narrows, so any error in the gap shows in them, and a laser of 2.33 eV that is near the real gap, or above it, gives other strengths, by resonance.", "Polar modes are given at their transverse frequencies, with only the Raman area that is scattered within about 15 cm⁻¹ of those. Their longitudinal and oblique waves scatter at other frequencies, up to 325 cm⁻¹, and are left out of the lines, the total and the shares."]}, "run_times": {"this_property": ["r²SCAN DFPT Γ-point phonons with their ground state, 2 runs (8 atoms): 42 s (200 k-points) and 2.1 min (800 k-points) on 16 vCPUs (AMD EPYC).", "r²SCAN DFPT Γ-point phonons, permittivity and Born charges with their ground state (8 atoms, 200 k-points, further k-points of its own for the field's response): 1.7 min on 16 vCPUs (AMD EPYC).", "r²SCAN DFPT Raman tensors and χ⁽²⁾ with their ground state (8 atoms, 4×4×4 k-mesh, 8×8×8 k-mesh for the density and further k-points of its own for the field's response): 25 min on 16 vCPUs (AMD EPYC).", "Together these used 7.8 vCPU-hours."]}}